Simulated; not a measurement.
{"formula": "C12H12Cl2N2O4S", "space_group": "P-1", "property": "relaxed structure and formation energy", "method": {"name": "r²SCAN+rVV10", "program": "dft", "known_error": "On molecular and organic crystals with hydrogen in our tests, none with a Hubbard U, it put 14 formation energies 0.1 eV per atom below their measured enthalpies, and made volumes 5% too small, on average. Its competing phases and elements may have used any of our builds. Put on one zero, their energies agreed within 0.13 meV per atom in nine of ten, but about one magnetic run in fifty ended in another state."}, "notes": ["The hull is built from a list of measured and predicted phases of these elements, in the same method. Most of those were relaxed by a learned potential and then loosely by DFT, which in a few left the potential's cell as it was.", "The formation energy leaves out zero-point energy, which matters with so much hydrogen, and in our tests those of compounds rich in N–H bonds lay 0.06 to 0.19 eV per atom below their measured enthalpies.", "The cohesive energy is relative to free atoms, and not to free molecules.", "An organic compound can lie far above the hull and still keep, since its bonds change only over high barriers.", "The groups are judged by their atoms' distances, and leave out bonds to metals.", "A label such as C1 counts that element's sites, in the structure's order.", "The formation energy is relative to graphite, H₂ molecules, O₂ molecules, N₂ molecules, orthorhombic S₈ and Cl₂ molecules.", "Our list of phases has no other structure of this formula, so none was compared.", "In a crystal of molecules, the gap in r²SCAN+rVV10 was typically 35 to 45% narrower than by G₀W₀ in our tests."], "values": {"formation_energy_eV_per_atom": -0.354, "energy_above_hull_meV_per_atom": 223, "cohesive_energy_eV_per_atom": 4.82, "band_gap_eV": 3.63, "gap_is_direct": false, "least_direct_gap_eV": 3.66, "density_g_per_cm3": 1.77, "volume_Å3_per_atom": 9.99, "magnetic_order": "none", "covalent_groups_of_non_metals_per_formula_unit": {"C12H12Cl2N2": 1, "SO4": 1}, "dimensions_of_bonding": 0, "is_polar": false, "nearest_neighbours_Å": {"H–N": 1.04, "C–H": 1.08, "C–C": 1.38, "O–S": 1.46, "C–Cl": 1.72}, "neighbours": {"C1 and C12": "2 C at 1.38 to 1.39 Å (120 to 121° apart) and 1 Cl at 1.72 Å", "C2, C3, C4, C9, C10 and C11": "1 H at 1.08 to 1.09 Å and 2 C at 1.38 to 1.40 Å (C–C–C 120 to 121°)", "C5 and C8": "2 C at 1.38 to 1.39 Å and 1 N at 1.44 to 1.45 Å", "C6 and C7": "3 C at 1.39 to 1.47 Å", "H1, H2, H3, H10, H11 and H12": "1 C at 1.08 to 1.09 Å", "H4, H8 and H9": "1 N at 1.04 Å, facing 1 O at 1.82 to 1.85 Å (N–H···O 152 to 169°)", "H5, H6 and H7": "1 N at 1.05 to 1.07 Å, facing 1 O at 1.59 to 1.70 Å (N–H···O 169 to 173°)", "O1, O2, O3 and O4": "1 S at 1.46 to 1.51 Å", "N1 and N2": "3 H at 1.04 to 1.07 Å and 1 C at 1.44 to 1.45 Å", "S": "4 O at 1.46 to 1.51 Å", "Cl1 and Cl2": "1 C at 1.72 Å"}, "lowest_mixture_of_other_formulas": [{"formula": "NH4Cl", "space_group": "P-43m", "share_of_atoms": 0.364, "formation_energy_eV_per_atom": -0.706, "structure_is_from": "the Materials Project"}, {"formula": "C", "share_of_atoms": 0.333}, {"formula": "H2O", "space_group": "R-3", "share_of_atoms": 0.182, "formation_energy_eV_per_atom": -1.067, "structure_is_from": "the Materials Project"}, {"formula": "CO2", "space_group": "Pa-3", "share_of_atoms": 0.091, "formation_energy_eV_per_atom": -1.384, "structure_is_from": "the Materials Project"}, {"formula": "S", "share_of_atoms": 0.03}], "energy_above_that_mixture_meV_per_atom": 223}, "structure": {"cell": {"a": 6.501, "b": 7.792, "c": 13.286, "alpha": 82.43, "beta": 81.41, "gamma": 88.58}, "sites": [["C", "2i", 0.0262, 0.3258, 0.2867], ["C", "2i", 0.0475, 0.2975, 0.3897], ["C", "2i", 0.0881, 0.1296, 0.6031], ["C", "2i", 0.1018, 0.1153, 0.7069], ["C", "2i", 0.1865, 0.2822, 0.2123], ["C", "2i", 0.2305, 0.2247, 0.42], ["C", "2i", 0.251, 0.2002, 0.53], ["C", "2i", 0.2768, 0.1749, 0.7395], ["C", "2i", 0.3671, 0.2076, 0.242], ["C", "2i", 0.3891, 0.1793, 0.3452], ["C", "2i", 0.4291, 0.2561, 0.563], ["C", "2i", 0.4401, 0.2456, 0.6672], ["H", "2i", 0.0265, 0.9348, 0.2356], ["H", "2i", 0.0518, 0.9131, 0.4212], ["H", "2i", 0.0764, 0.6632, 0.5538], ["H", "2i", 0.0396, 0.252, 0.0882], ["H", "2i", 0.1374, 0.4529, 0.0869], ["H", "2i", 0.1412, 0.2374, 0.8785], ["H", "2i", 0.2545, 0.0389, 0.8842], ["H", "2i", 0.3016, 0.2873, 0.0593], ["H", "2i", 0.4043, 0.2196, 0.871], ["H", "2i", 0.4453, 0.6837, 0.4923], ["H", "2i", 0.4922, 0.1758, 0.1836], ["H", "2i", 0.4686, 0.8786, 0.6323], ["O", "2i", 0.0871, 0.6687, 0.0834], ["O", "2i", 0.2108, 0.8396, 0.9225], ["O", "2i", 0.2441, 0.9504, 0.0817], ["O", "2i", 0.4576, 0.7062, 0.0308], ["N", "2i", 0.1652, 0.3192, 0.1046], ["N", "2i", 0.2744, 0.1697, 0.8486], ["S", "2i", 0.2535, 0.7946, 0.0308], ["Cl", "2i", 0.2021, 0.586, 0.7483], ["Cl", "2i", 0.3494, 0.6666, 0.2933]], "relaxed_in": "r²SCAN+rVV10", "before_relaxation": {"source": "a measured one from the Crystallography Open Database", "space_group": "P-1", "cell": {"a": 6.548, "b": 7.935, "c": 13.363, "alpha": 82.3, "beta": 81.31, "gamma": 88.77}, "sites": [["C", "2i", 0.0294, 0.3269, 0.2876], ["C", "2i", 0.0491, 0.2986, 0.3898], ["C", "2i", 0.0901, 0.1303, 0.6035], ["C", "2i", 0.103, 0.1153, 0.7065], ["C", "2i", 0.1873, 0.284, 0.2141], ["C", "2i", 0.2299, 0.226, 0.4204], ["C", "2i", 0.2492, 0.201, 0.5308], ["C", "2i", 0.2758, 0.1748, 0.7387], ["C", "2i", 0.3662, 0.2091, 0.2437], ["C", "2i", 0.3859, 0.1807, 0.3462], ["C", "2i", 0.4252, 0.2577, 0.5635], ["C", "2i", 0.4374, 0.246, 0.6668], ["H", "2i", 0.0043, 0.9346, 0.2458], ["H", "2i", 0.0278, 0.9079, 0.4174], ["H", "2i", 0.0581, 0.6721, 0.5616], ["H", "2i", 0.0649, 0.2627, 0.0929], ["H", "2i", 0.1447, 0.4327, 0.0913], ["H", "2i", 0.1705, 0.2322, 0.8737], ["H", "2i", 0.2563, 0.0614, 0.8778], ["H", "2i", 0.2859, 0.2942, 0.069], ["H", "2i", 0.3931, 0.2077, 0.8596], ["H", "2i", 0.4653, 0.6965, 0.4843], ["H", "2i", 0.4721, 0.1783, 0.1949], ["H", "2i", 0.4943, 0.8697, 0.6342], ["O", "2i", 0.0875, 0.6693, 0.0794], ["O", "2i", 0.2129, 0.8412, 0.9222], ["O", "2i", 0.2424, 0.9428, 0.0811], ["O", "2i", 0.4527, 0.7079, 0.0292], ["N", "2i", 0.1689, 0.3221, 0.1064], ["N", "2i", 0.2737, 0.1684, 0.848], ["S", "2i", 0.2523, 0.7931, 0.029], ["Cl", "2i", 0.1967, 0.5852, 0.7474], ["Cl", "2i", 0.3532, 0.667, 0.2945]]}}, "measured": ["Measured at 291 K: a = 6.548 Å, b = 7.935 Å, c = 13.363 Å, α = 82.30°, β = 81.31° and γ = 88.77° (Qian and Huang, Acta Crystallographica E, 2011; COD 2231076). The relaxed volume is 3.0% smaller. In the measured cell, the relaxed fractional coordinates put every atom but H within 0.07 Å of its measured place, and every H within 0.22 Å. A measured place of H is often rough, above all where it was found with X-rays, which hardly see H and put it too near the atom that it is bonded to."], "notes_on_the_results": {"notes": ["DFT reaches this structure both by itself and after a learned potential has taken the relaxation's first steps. No distortion of lower symmetry was looked for, except any that an order of spins or orbitals brings, so the crystal may be unstable against one.", "The strongest bonds, judged by their lengths, form separate C₁₂H₁₂N₂Cl₂ and SO₄ groups, and the shortest contact between those is H–O at 1.59 Å. Between atoms other than H it is O–N at 2.65 Å.", "No moments survive from a start with parallel spins.", "The band gap is indirect, from Γ to the zone-boundary point k = (0, 0.5, 0). The least direct gap lies at the zone-boundary point k = (0, 0.5, 0). Here k is in the reciprocal axes of the conventional cell."]}, "run_times": {"relaxation_and_ground_state": ["The learned potential PET-MAD, first guess at the structure, which DFT may not use (66 atoms): 52 s on 4 vCPUs (AMD EPYC).", "r²SCAN+rVV10 single point, 2 runs (66 atoms, 18 k-points, spin-polarised): 12 to 44 s each on 16 vCPUs.", "r²SCAN+rVV10 relaxation, 3 runs (66 atoms): from 16 s (12 k-points, 8 steps) to 74 s (72 k-points, 2 steps) on 16 vCPUs, summing to 2.0 min.", "r²SCAN+rVV10 single point with band energies, 2 runs (66 atoms, 18 k-points): 11 s (bands at 14 k-points) and 22 s (bands at 80 k-points) on 16 vCPUs (AMD EPYC).", "Together these used 60 vCPU-minutes."]}}